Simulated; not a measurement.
{"material": "amorphous SiO₂/largely crystalline HfO₂ with an oxide layer of 75% Nb and 25% Ca", "family": "dipole layers between amorphous silica and largely crystalline hafnia", "design": {"dopant": "Ca", "codopant": "Nb", "share": 75}, "added_cations_1e14_per_cm2": {"Ca": 1.81, "Nb": 5.44}, "method": "Learned potentials made this structure. NEP89 quenched the two films, and PET-MAD relaxed them, and then, with every mass set to 25 u, melted the middle of the stack at 5000 K, held it at 3200 K for 4.5 ps, cooled it to 1400 K in 9 ps and then to 100 K, and relaxed it. r²SCAN at 500 eV (PAW, Γ point, dipole correction) then relaxed it for up to 12 steps, towards 0.12 eV/Å. Atoms tagged 0 stayed where the potentials put them, and those tagged 2 moved as one body. The undoped stacks' and crystalline oxides' values were calculated beforehand in the DFT code, with the same PAW files. A threshold shift is the vacuum step of a blank, which is the same stack with a layer of HfO₂, less this stack's.", "check_against_measurements": "This method missed its check: for six elements, differences between mean shifts were 0.32 V off, where 0.25 was allowed and predicting no change gives 0.44. That supports a large change's direction, and not its size. The other quantities are unchecked. No measured shift was compared for Ca. No measured shift was compared for Nb.", "limits": "There is no silicon channel, gate metal or fixed charge, and the layer was put at the interface by hand. The potentials have no explicit long-range electrostatics. PET-MAD's energies favour large dipoles more than r²SCAN's do, so it probably exaggerates differences between layers. The slab's free faces can set its gap. The melt's height is fixed by an assumed volume for each oxide, which the added thickness mostly repeats.", "note": "This is one small glass. Its step scatters from glass to glass by 0.6 to 1.2 V, depending on the layer, so only the mean of many is a prediction. A state's shares are as the DFT code divides it among the atoms, and another division would give other shares.", "zero_of_the_shifts": "The blank only adds HfO₂ to HfO₂, which should shift nothing, yet its vacuum step lies 0.26 ± 0.05 V from that of the stack with no layer, for an unknown cause. So the zero of these shifts is unsure by about that much, and those from the blank were mostly more negative than the measured ones.", "threshold_shift_of_all_cells_V": {"mean": -0.289, "standard_error": 0.073, "cells": 126, "mean_from_the_stack_with_no_layer": -0.029}, "r2SCAN": {"vacuum_step_hafnia_less_silica_eV": -0.996, "slab_gap_eV": 3.343, "highest_filled_state_shares": {"O": 0.95, "Si": 0.0, "Hf": 0.05, "Ca": 0.0, "Nb": 0.0}, "lowest_empty_state_shares": {"O": 0.29, "Si": 0.01, "Hf": 0.01, "Ca": 0.01, "Nb": 0.68}, "threshold_shift_V": -0.622, "largest_force_left_eV_per_angstrom": 0.106, "dopants": {"Ca": {"effective_coordination_number": 5.39, "oxygen_bond_angstrom": 2.366, "share_of_its_oxygens_on_Si": 0.2, "share_of_its_oxygens_on_Hf": 0.4}, "Nb": {"effective_coordination_number": 4.68, "oxygen_bond_angstrom": 1.92, "share_of_its_oxygens_on_Si": 0.35, "share_of_its_oxygens_on_Hf": 0.26}}, "Si_O_Si_bridges": 43, "oxygens_on_one_Si": 10, "O_O_bonds": 0}, "structure_from_the_learned_potentials": {"cell_angstrom": [10.5, 10.5, 30.0], "elements": "O O O O O O Si Si O Si Si O Si Si O O O Si O O O O O Si O Si O O O O O O Si O O Si Si Si O Si O O O O Si O O O Si O O Si Si Si O Si O O O Si O Si O O O Si O O O Si O O O Hf O Hf O O Hf O O O O O Hf Hf O O O O O O Hf O Hf O O O O Hf O O O O O O Hf Hf Hf Hf O O Hf O O O Hf Hf O O O Hf O O O Hf Hf Hf O Hf O O O Hf Hf O O Hf O O O O O Hf O O O O O O O Ca Ca O O O Nb Nb Nb O O Nb O O Nb Nb O O O", "tags": "0100101101011100000011111000011001011101100101010000111000100011111111112112211222121222121121121111222111121211222221222121222221211211121121111111111111111111111111111", "positions_angstrom": [[6.141, 8.973, 7.648], [10.479, 3.743, 11.551], [9.391, 1.949, 9.408], [10.166, 5.298, 6.602], [0.941, 7.655, 10.146], [6.963, 2.756, 8.76], [8.33, 3.222, 9.588], [2.198, 9.53, 12.921], [1.742, 6.793, 5.83], [4.584, 8.896, 10.851], [8.683, 5.002, 7.208], [8.546, 0.075, 11.379], [9.214, 3.321, 12.457], [2.236, 0.534, 17.261], [5.403, 3.307, 6.802], [3.148, 7.397, 8.007], [1.824, 9.548, 8.331], [3.17, 6.574, 6.602], [3.683, 3.306, 8.78], [4.172, 9.455, 9.397], [5.814, 9.852, 11.345], [9.678, 9.958, 14.44], [9.451, 6.785, 11.675], [3.675, 3.594, 10.408], [4.857, 7.296, 10.653], [0.199, 6.823, 6.352], [8.494, 9.266, 6.924], [4.538, 7.1, 5.873], [6.724, 8.22, 5.352], [3.689, 2.298, 11.4], [2.149, 0.671, 12.787], [7.877, 6.436, 6.986], [0.592, 8.653, 8.918], [2.273, 4.379, 10.567], [10.077, 9.801, 9.401], [9.016, 0.401, 9.86], [0.497, 7.308, 11.663], [7.26, 9.83, 12.071], [7.638, 0.006, 9.162], [7.848, 6.75, 11.85], [8.401, 7.852, 18.855], [3.407, 5.007, 6.853], [8.854, 4.558, 8.781], [1.279, 6.019, 12.288], [5.357, 8.448, 6.291], [7.204, 5.835, 13.043], [4.016, 9.436, 6.633], [1.138, 0.3, 16.111], [8.147, 7.855, 6.142], [7.968, 3.675, 6.522], [6.979, 1.038, 6.815], [7.304, 10.127, 7.635], [2.952, 2.11, 12.872], [5.53, 5.88, 10.212], [7.267, 0.063, 13.524], [4.506, 4.257, 7.769], [0.11, 7.644, 7.754], [5.345, 5.358, 8.682], [7.502, 8.257, 12.252], [3.329, 9.028, 8.081], [9.567, 7.525, 5.374], [6.842, 2.643, 7.15], [8.084, 3.376, 11.226], [6.767, 2.605, 20.795], [3.437, 9.022, 11.992], [8.662, 0.683, 14.147], [4.848, 4.608, 10.975], [2.348, 9.104, 14.475], [7.109, 6.15, 10.528], [1.389, 4.44, 11.904], [0.848, 8.691, 12.457], [6.092, 3.142, 16.84], [10.285, 3.559, 24.646], [3.438, 9.254, 19.355], [5.07, 8.058, 18.958], [10.283, 10.25, 23.12], [5.034, 9.131, 22.833], [6.756, 5.236, 20.963], [5.077, 6.634, 20.508], [5.033, 6.409, 22.634], [5.034, 3.88, 22.824], [6.782, 3.56, 24.643], [3.19, 2.565, 20.809], [8.533, 9.135, 22.827], [4.957, 1.451, 20.586], [6.783, 4.998, 23.114], [10.286, 6.366, 24.586], [10.281, 1.116, 24.597], [5.099, 5.288, 19.001], [1.532, 9.13, 22.829], [10.452, 5.279, 20.806], [3.243, 5.27, 20.919], [1.533, 7.657, 24.217], [3.206, 0.047, 20.94], [3.335, 4.031, 19.265], [8.534, 3.885, 22.831], [10.173, 7.739, 20.708], [7.855, 5.5, 15.887], [1.351, 7.615, 16.549], [6.745, 9.264, 19.38], [5.041, 1.159, 22.636], [8.533, 6.412, 22.631], [3.28, 8.806, 24.648], [6.747, 0.026, 21.036], [3.813, 6.861, 16.219], [3.048, 1.861, 16.916], [6.645, 3.908, 19.21], [1.533, 2.411, 24.222], [8.456, 6.539, 20.472], [5.033, 7.659, 24.22], [1.752, 5.661, 18.716], [1.549, 3.075, 19.004], [10.286, 4.996, 23.114], [3.284, 6.363, 24.589], [1.538, 6.407, 22.631], [10.282, 8.807, 24.644], [3.283, 10.244, 23.119], [8.415, 1.39, 20.507], [6.783, 6.366, 24.588], [6.784, 8.808, 24.646], [8.534, 1.164, 22.636], [1.427, 1.558, 20.481], [1.535, 3.878, 22.827], [7.689, 2.149, 18.493], [3.285, 3.557, 24.644], [3.284, 4.996, 23.114], [8.533, 7.662, 24.216], [5.035, 2.412, 24.218], [3.286, 1.115, 24.589], [10.428, 4.268, 19.032], [1.53, 1.157, 22.639], [10.401, 0.062, 20.931], [6.806, 7.764, 20.809], [6.784, 10.25, 23.121], [10.172, 9.179, 19.28], [8.527, 10.374, 19.243], [6.893, 9.839, 17.268], [8.534, 2.412, 24.223], [3.37, 7.774, 20.826], [9.943, 9.173, 17.171], [6.788, 1.117, 24.596], [10.016, 2.597, 20.249], [5.312, 1.011, 15.966], [1.583, 6.792, 20.526], [1.568, 8.367, 19.201], [8.239, 1.356, 15.583], [3.385, 4.271, 17.059], [3.892, 2.188, 14.181], [2.012, 3.447, 13.028], [6.185, 7.556, 15.165], [4.907, 2.78, 19.056], [4.483, 9.054, 15.675], [8.064, 7.913, 16.571], [1.366, 5.362, 15.108], [3.22, 9.744, 17.352], [5.105, 0.087, 19.142], [6.42, 5.789, 14.768], [9.952, 5.354, 15.276], [0.493, 9.059, 15.635], [8.451, 4.965, 19.078], [5.047, 4.529, 14.88], [6.932, 1.223, 16.918], [9.305, 4.346, 13.749], [10.207, 4.696, 17.013], [2.365, 5.978, 16.65], [4.411, 2.877, 15.942], [1.512, 0.443, 18.759], [9.224, 1.876, 13.192], [9.772, 7.198, 15.101]]}, "structure_after_r2SCAN": {"cell_angstrom": [10.5, 10.5, 30.0], "elements": "O O O O O O Si Si O Si Si O Si Si O O O Si O O O O O Si O Si O O O O O O Si O O Si Si Si O Si O O O O Si O O O Si O O Si Si Si O Si O O O Si O Si O O O Si O O O Si O O O Hf O Hf O O Hf O O O O O Hf Hf O O O O O O Hf O Hf O O O O Hf O O O O O O Hf Hf Hf Hf O O Hf O O O Hf Hf O O O Hf O O O Hf Hf Hf O Hf O O O Hf Hf O O Hf O O O O O Hf O O O O O O O Ca Ca O O O Nb Nb Nb O O Nb O O Nb Nb O O O", "tags": "0100101101011100000011111000011001011101100101010000111000100011111111112112211222121222121121121111222111121211222221222121222221211211121121111111111111111111111111111", "positions_angstrom": [[6.141, 8.973, 7.648], [10.437, 3.805, 11.471], [9.391, 1.949, 9.408], [10.166, 5.298, 6.602], [0.964, 7.668, 10.137], [6.963, 2.756, 8.76], [8.328, 3.221, 9.573], [2.155, 9.59, 12.866], [1.742, 6.793, 5.83], [4.563, 8.906, 10.854], [8.683, 5.002, 7.208], [8.535, 0.102, 11.371], [9.178, 3.387, 12.394], [2.088, 0.694, 17.088], [5.403, 3.307, 6.802], [3.148, 7.397, 8.007], [1.824, 9.548, 8.331], [3.17, 6.574, 6.602], [3.683, 3.306, 8.78], [4.172, 9.455, 9.397], [5.787, 9.872, 11.323], [9.57, 10.018, 14.309], [9.426, 6.839, 11.614], [3.668, 3.628, 10.395], [4.828, 7.304, 10.674], [0.199, 6.823, 6.352], [8.494, 9.266, 6.924], [4.538, 7.1, 5.873], [6.724, 8.22, 5.352], [3.65, 2.324, 11.358], [2.068, 0.718, 12.68], [7.877, 6.436, 6.986], [0.592, 8.653, 8.918], [2.278, 4.44, 10.543], [10.077, 9.801, 9.401], [9.019, 0.405, 9.858], [0.473, 7.34, 11.641], [7.23, 9.881, 12.048], [7.638, 0.006, 9.162], [7.824, 6.816, 11.797], [8.235, 8.001, 18.683], [3.407, 5.007, 6.853], [8.854, 4.558, 8.781], [1.241, 6.051, 12.261], [5.357, 8.448, 6.291], [7.14, 5.886, 12.95], [4.016, 9.436, 6.633], [0.978, 0.453, 15.953], [8.147, 7.855, 6.142], [7.968, 3.675, 6.522], [6.979, 1.038, 6.815], [7.304, 10.127, 7.635], [2.881, 2.141, 12.801], [5.522, 5.904, 10.205], [7.184, 0.175, 13.466], [4.506, 4.257, 7.769], [0.11, 7.644, 7.754], [5.345, 5.358, 8.682], [7.497, 8.316, 12.249], [3.329, 9.028, 8.081], [9.567, 7.525, 5.374], [6.842, 2.643, 7.15], [8.04, 3.408, 11.186], [6.613, 2.766, 20.638], [3.407, 9.053, 11.978], [8.592, 0.778, 14.076], [4.85, 4.628, 10.97], [2.302, 9.236, 14.43], [7.1, 6.236, 10.458], [1.35, 4.484, 11.85], [0.811, 8.723, 12.438], [6.007, 3.279, 16.681], [10.111, 3.732, 24.469], [3.263, 9.418, 19.197], [4.897, 8.215, 18.79], [10.11, 10.422, 22.944], [4.86, 9.304, 22.656], [6.582, 5.404, 20.791], [4.902, 6.797, 20.337], [4.859, 6.582, 22.457], [4.86, 4.052, 22.647], [6.608, 3.733, 24.467], [3.046, 2.728, 20.636], [8.36, 9.308, 22.651], [4.81, 1.611, 20.41], [6.61, 5.171, 22.937], [10.112, 6.538, 24.409], [10.108, 1.289, 24.421], [4.939, 5.445, 18.84], [1.359, 9.302, 22.652], [10.293, 5.442, 20.641], [3.078, 5.438, 20.75], [1.359, 7.83, 24.041], [3.038, 0.219, 20.766], [3.183, 4.172, 19.106], [8.361, 4.057, 22.655], [9.996, 7.898, 20.546], [7.733, 5.637, 15.752], [1.225, 7.719, 16.409], [6.579, 9.401, 19.21], [4.867, 1.331, 22.46], [8.36, 6.585, 22.454], [3.107, 8.978, 24.471], [6.587, 0.186, 20.852], [3.709, 6.992, 16.11], [2.911, 2.015, 16.769], [6.493, 4.078, 19.065], [1.36, 2.583, 24.046], [8.291, 6.7, 20.3], [4.859, 7.832, 24.044], [1.614, 5.808, 18.555], [1.394, 3.224, 18.852], [10.112, 5.169, 22.938], [3.11, 6.536, 24.413], [1.364, 6.58, 22.455], [10.108, 8.98, 24.468], [3.11, 10.417, 22.943], [8.256, 1.537, 20.335], [6.609, 6.539, 24.412], [6.61, 8.981, 24.47], [8.361, 1.337, 22.46], [1.277, 1.718, 20.315], [1.362, 4.05, 22.651], [7.559, 2.325, 18.355], [3.111, 3.73, 24.468], [3.111, 5.168, 22.938], [8.359, 7.835, 24.039], [4.861, 2.585, 24.042], [3.112, 1.288, 24.412], [10.27, 4.401, 18.895], [1.356, 1.33, 22.463], [10.229, 0.226, 20.748], [6.639, 7.926, 20.642], [6.61, 10.423, 22.945], [10.001, 9.329, 19.124], [8.354, 10.533, 19.044], [6.732, 9.931, 17.087], [8.36, 2.584, 24.046], [3.204, 7.946, 20.66], [9.841, 9.296, 17.029], [6.614, 1.29, 24.42], [9.857, 2.75, 20.104], [5.214, 1.152, 15.882], [1.422, 6.953, 20.359], [1.398, 8.526, 19.048], [8.169, 1.455, 15.508], [3.277, 4.407, 16.909], [3.838, 2.219, 14.087], [1.936, 3.467, 12.967], [6.054, 7.657, 14.99], [4.769, 2.935, 18.88], [4.445, 9.206, 15.623], [7.951, 8.055, 16.392], [1.245, 5.468, 14.992], [3.05, 9.888, 17.19], [4.95, 0.248, 18.96], [6.292, 5.888, 14.645], [9.843, 5.47, 15.162], [0.408, 9.17, 15.503], [8.294, 5.122, 18.926], [4.897, 4.639, 14.74], [6.83, 1.336, 16.821], [9.229, 4.438, 13.647], [10.056, 4.801, 16.884], [2.26, 6.105, 16.517], [4.316, 3.015, 15.821], [1.383, 0.608, 18.593], [9.202, 1.95, 13.134], [9.674, 7.31, 14.959]]}, "run_times": ["melt and quench of 2 cells with the learned potential PET-MAD, 64 runs (169 atoms): 3,051 to 6,367 s each on 4 vCPUs (AMD EPYC).", "r²SCAN relaxation, 128 runs (169 atoms): 98 to 828 s each on 16 vCPUs (AMD EPYC, Intel Xeon).", "HSE06 single point, 3 runs (169 atoms): 492 to 898 s each on 16 vCPUs (AMD EPYC, Intel Xeon)."]}